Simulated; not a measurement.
{"formula": "NaInThCl6", "space_group": "P-31c", "property": "electric field gradients and quadrupole couplings", "method": {"name": "r²SCAN+rVV10", "program": "dft", "known_error": "In our tests on 74 crystals, 83 quadrupole couplings of various elements lay typically 10% from the measured ones, and within 25% four times in five, though small ones can be far off."}, "notes": ["The gradients are for atoms at rest. Vzz is the tensor's principal value of largest size. A coupling is the size of eQVzz/h, for the isotope's tabulated quadrupole moment Q (Stone, IAEA, INDC(NDS)-0833, 2021).", "Spin–orbit coupling is left out, which can move the gradients at and beside In and Th. In our tests it moved some heavy elements' by next to nothing, and Bi's in Bi₂Se₃ by over half.", "We haven't compared a gradient at Th with measurement, so the known error doesn't cover it.", "The remaining notes are on the crystal's structure and ground state.", "The gap of a halide in r²SCAN+rVV10 is typically 25 to 35% too narrow, by our tests."], "values": {"sites": {"Na": {"Vzz_1e21_V_per_m2": 0.046, "asymmetry": 0.0, "isotope": "23Na", "quadrupole_coupling_size_MHz": 0.117, "highest_NQR_line_MHz": 0.058}, "In": {"Vzz_1e21_V_per_m2": 0.56, "asymmetry": 0.0, "isotope": "115In", "quadrupole_coupling_size_MHz": 10.4, "highest_NQR_line_MHz": 1.73}, "Th": {"Vzz_1e21_V_per_m2": 2.55, "asymmetry": 0.0, "isotope": "229Th", "quadrupole_coupling_size_MHz": 192, "highest_NQR_line_MHz": 57.5}, "Cl": {"Vzz_1e21_V_per_m2": 3.03, "asymmetry": 0.79, "Vzz_axis": "at 21° to its shortest bond (to Th)", "isotope": "35Cl", "quadrupole_coupling_size_MHz": 5.99, "highest_NQR_line_MHz": 3.29}}}, "structure": {"cell": {"a": 7.145, "c": 12.911}, "sites": [["Na", "2c", "1/3", "2/3", 0.25], ["In", "2b", 0, 0, 0], ["Th", "2d", "2/3", "1/3", 0.25], ["Cl", "12i", 0.0089, 0.3731, 0.6313]], "relaxed_in": "r²SCAN+rVV10", "starting_structure": "a calculated one from the Alexandria database"}, "ground_state": {"method": "r²SCAN+rVV10", "program": "dft", "energy_above_hull_meV_per_atom": 57, "magnetic_order": "none"}, "notes_on_the_results": {"notes": ["By Löwdin's projections, Cl's p orbital along the axis of Vzz holds 1.74 electrons, and the two across it 1.85 each on average. These counts move charge from anions to cations, so they compare only between sites with like neighbours, and to about 0.03 electron. In our tests an imbalance of under 0.2 electron followed the gradient poorly."]}, "run_times": {"this_property": ["r²SCAN+rVV10 single point with electric field gradients (18 atoms, 75 k-points): 12 s on 16 vCPUs (Intel Xeon).", "r²SCAN+rVV10 single point (18 atoms, 75 k-points): 16 s on 16 vCPUs (Intel Xeon).", "Together these used 7.5 vCPU-minutes."]}}